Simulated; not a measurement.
{"formula": "Co2IrAl4", "space_group": "R-3m", "property": "orbital make-up of the electronic states", "method": {"name": "r²SCAN, with Löwdin's projections of the states", "program": "our DFT code", "known_error": "In our tests on 61 crystals, our DFT code and VASP agreed within 0.05 eV on a centre and 1 point on a share nine times in ten, but another choice of orbitals often changes a share by 10 to 60% of itself, and typically moves a centre by 0.1 eV, or by 0.3 for an early metal's d and 0.7 for a metal's p."}, "notes": ["Our DFT code projects the states on free atoms' orbitals, made orthogonal by Löwdin's method, and our own script averages over energy, so counts and shares are approximate.", "A shell's centre is the mean energy of the middle 80% of its filled states, over all its element's atoms, and its marks are the means around their 10% and 90% points. Its count includes its share of the bonds, so a formally empty shell has one too.", "Energies are from the Fermi level, and states are counted down to −12 eV, or −17 for Al 3p. A shell may have gaps between its marks, so its centre is a mean and needn't be a level. Weight in a distant band can pull a mark far out, and the centre too.", "Densities of states are of both spins, and are converged to about 5%, except beside narrow peaks and in dips. Those at the Fermi level are averaged over about 0.1 eV, so beside a steep edge they take in its tail.", "The rest of the states lies in shells that aren't named, such as most elements' outer s, or in no orbital, as between the atoms. Most metals' empty p shells aren't projected on, so their neighbours' counts and shares take in part of that weight.", "These states are calculated without spin–orbit coupling, which would split Ir 5d.", "The remaining notes are on the crystal's structure and ground state.", "r²SCAN puts the magnetic metals Cr, Fe and Co too low in energy beside many of their compounds, so one that has been made can seem unstable, most of all where that element is among its competing phases."], "caution": "The crystal's structure or ground state is in some doubt; see the notes after the results.", "values": {"filled_shells": {"Co 3d": {"electrons_per_atom": 8.1, "centre_eV": -1.47, "lower_mark_eV": -3.4, "upper_mark_eV": -0.6}, "Ir 5d": {"electrons_per_atom": 8.2, "centre_eV": -3.53, "lower_mark_eV": -5.9, "upper_mark_eV": -0.9}, "Al 3p": {"electrons_per_atom": 2.2, "centre_eV": -3.92, "lower_mark_eV": -7.9, "upper_mark_eV": -1.0}}, "states_at_the_fermi_level_per_eV_per_atom": 0.59, "mean_states_per_eV_per_atom_in_ranges_from_the_fermi_level": {"−1.5 to 0 eV": 1.28, "−0.3 to 0 eV": 0.57, "0 to 0.3 eV": 0.48, "0 to 1.5 eV": 0.26}, "shares_at_the_fermi_level_percent": {"Co 3d": 55, "Al 3p": 24, "Ir 5d": 11, "the rest": 11}, "states_at_the_fermi_level_per_eV_per_atom_of_its_element": {"Co 3d": 1.12, "Ir 5d": 0.46, "Al 3p": 0.24}}, "structure": {"cell": {"a": 4.085, "c": 19.48}, "sites": [["Co", "6c", 0, 0, 0.2537], ["Ir", "3a", 0, 0, 0], ["Al", "6c", 0, 0, 0.1307], ["Al", "6c", 0, 0, 0.3836]], "relaxed_in": "r²SCAN", "starting_structure": "a calculated one from the Alexandria database"}, "ground_state": {"method": "r²SCAN", "program": "our DFT code", "energy_above_hull_meV_per_atom": 136, "magnetic_order": "antiferromagnetic", "kind_of_order_is_decided_in_this_method": false}, "notes_on_the_results": {"notes": ["Within 1.5 eV of the Fermi level the density of states, per eV and atom and averaged over about 0.1 eV, is highest (2.01) at −1.15 eV. It stays above half of that from −1.53 to −0.58 eV, which reaches beyond those 1.5 eV. Within 1.5 eV of the Fermi level it is lowest (0.13) at +1.20 eV.", "The remaining notes are on the crystal's structure and ground state.", "The magnetic order is undecided, since the lowest states are too close to rank with confidence. DFT often gives a metal weak moments that the real one lacks, so this one's may not be real."]}, "run_times": {"this_property": ["Our DFT code, r²SCAN single point with density of states (14 atoms, 324 k-points, 1,600-point k-mesh for the density of states, spin-polarised): 41 s on 16 vCPUs (AMD EPYC)."]}}